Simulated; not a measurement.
{"formula": "FrRbO2", "space_group": "C2/c", "property": "relaxed structure and formation energy", "method": {"name": "r²SCAN+rVV10", "program": "dft", "known_error": "On compounds with a large volume per atom in our tests, it missed measured formation enthalpies by 0.06 eV per atom and volumes by 1.7% on average."}, "notes": ["A learned potential took the relaxation's first steps, and DFT finished it. No distortion of lower symmetry was looked for, except any that an order of spins or orbitals brings, so the crystal may be unstable against one.", "The values with spin–orbit coupling rest on a further run, with no atom moved. All the others leave it out.", "The hull is built from a list of measured and predicted phases of these elements, in the same method. Most of those were relaxed by a learned potential and then loosely by DFT, which in a few left the potential's cell as it was.", "The formation energy is relative to bcc Fr (a calculated form, as the solid has never been made), bcc Rb and O₂ molecules.", "Our list of phases has no other structure of this formula, so none was compared.", "Nearly all the compounds of Fr from which the hull is built are copies of like elements' compounds, so a missing competing phase is likelier than usual.", "Francium has no stable isotope, so this crystal is radioactive.", "The gap in r²SCAN+rVV10 is typically 20 to 30% too narrow, by our tests."], "values": {"formation_energy_eV_per_atom": -1.133, "energy_above_hull_meV_per_atom": 23, "band_gap_eV": 1.93, "gap_is_direct": true, "least_direct_gap_eV": 1.93, "density_g_per_cm3": 5.74, "volume_Å3_per_atom": 24.63, "magnetic_order": "none", "formation_energy_with_spin_orbit_eV_per_atom": -1.137, "band_gap_with_spin_orbit_eV": 1.92, "least_direct_gap_with_spin_orbit_eV": 1.92, "dimensions_of_bonding": 3, "is_polar": false, "nearest_neighbours_Å": {"O–O": 1.5, "Rb–O": 2.76, "Fr–O": 2.92}, "neighbours": {"Fr": "6 O (2 at 2.92, 2 at 3.03 and 2 at 3.06 Å)", "Rb": "6 O (2 at 2.76, 2 at 2.81 and 2 at 3.17 Å)", "O": "1 O at 1.50 Å, 3 Rb (1 at 2.76, 1 at 2.81 and 1 at 3.17 Å) and 3 Fr (1 at 2.92, 1 at 3.03 and 1 at 3.06 Å)"}, "shortest_distances_of_other_pairs_Å": {"Fr–Rb": 3.66, "Rb–Rb": 3.78, "Fr–Fr": 3.87}, "lowest_mixture_of_other_formulas": [{"formula": "Fr2O2", "space_group": "Immm", "share_of_atoms": 0.5, "formation_energy_eV_per_atom": -1.128, "structure_is_by_analogy": true}, {"formula": "Rb2O2", "space_group": "Immm", "share_of_atoms": 0.5, "formation_energy_eV_per_atom": -1.185, "structure_is_from": "the Materials Project"}], "energy_above_that_mixture_meV_per_atom": 23}, "structure": {"cell": {"a": 7.421, "b": 7.564, "c": 7.086, "beta": 97.88}, "sites": [["Fr", "4e", 0, 0.1034, 0.25], ["Rb", "4e", 0, 0.5875, 0.25], ["O", "8f", 0.2376, 0.1698, 0.9374]], "relaxed_in": "r²SCAN+rVV10", "before_relaxation": {"source": "a guess, made by putting other elements into another crystal's structure, with its cell estimated from like compounds, by learned potentials and a fit to DFT's volumes", "space_group": "C2/c", "cell": {"a": 7.439, "b": 7.7, "c": 7.185, "beta": 94.77}, "sites": [["Fr", "4e", 0, 0.0976, 0.25], ["Rb", "4e", 0, 0.5895, 0.25], ["O", "8f", 0.2445, 0.1693, 0.9371]]}}, "notes_on_the_results": {"notes": ["The relaxed crystal is itself among the listed phases, one built by analogy with a form of CsRbO₂.", "No moments survive from a start with parallel spins.", "The band gap is direct, at Γ."]}, "run_times": {"relaxation_and_ground_state": ["The learned potential PET-MAD, first guess at the structure, which DFT may not use (8 atoms): 12 s on 4 vCPUs (AMD EPYC).", "r²SCAN+rVV10 single point, 3 runs (8 atoms): from 18 s (32 k-points) to 1.8 min (196 k-points) on 4 vCPUs (Intel Xeon), summing to 3.1 min.", "r²SCAN+rVV10 relaxation (8 atoms, 45 k-points, 7 steps): 2.4 min on 4 vCPUs (Intel Xeon).", "r²SCAN+rVV10 single point with band energies (8 atoms, 48 k-points, bands at 107 k-points): 10 s on 16 vCPUs (Intel Xeon).", "r²SCAN+rVV10 single point with band energies (8 atoms, 48 k-points, bands at 5 k-points): 20 s on 4 vCPUs (Intel Xeon).", "r²SCAN+rVV10+SOC single point with band energies (8 atoms, 32 k-points, bands at 11 k-points): 29 s on 16 vCPUs (Intel Xeon).", "Together these used 34 vCPU-minutes."]}}